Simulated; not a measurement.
{"formula": "MgZnSnO4", "space_group": "Imma", "property": "refractive index and optical absorption", "method": {"name": "r²SCAN by independent particles, moved to HSE06's gap, without excitons, local fields, phonons or spin–orbit coupling", "program": "dft", "known_error": "In our tests on 54 crystals with direct gaps over 1.2 eV, it missed the refractive index measured below the gap by 3% on average, while Abbe numbers were about a quarter too high, and absorption near the edge was often only half the measured."}, "notes": ["The onsets share the error of HSE06's gap. In our tests on 31 oxides and halides of Zn, Cd, Ga, In, Ge, Sn or Sb, HSE06's gap was nearly always narrower than the measured one, by 0.55 eV on average.", "The remaining notes are on the crystal's structure and ground state.", "The gap in r²SCAN is typically 20 to 30% too narrow, by our tests."], "values": {"refractive_index_at_long_wavelengths": 1.85, "electronic_permittivity": 3.42, "refractive_index_at_589_nm": 1.88, "refractive_index_at_589_nm_by_polarisation": {"along a": 1.86, "along b": 1.89, "along c": 1.9}, "birefringence_at_long_wavelengths": 0.037, "birefringence_at_589_nm": 0.039, "abbe_number": 35, "onset_of_direct_absorption_at_1_per_μm_eV": 4.0, "onset_above_band_gap_eV": 0.07, "onset_of_direct_absorption_at_10_per_μm_eV": 4.89, "direct_absorption_at_589_nm_per_μm": 0, "efficiency_of_an_ideal_solar_cell_0.5_μm_thick_by_direct_absorption_percent": 0.0}, "structure": {"cell": {"a": 6.007, "b": 6.22, "c": 8.587}, "sites": [["Mg", "4c", 0.25, 0.25, 0.25], ["Zn", "4e", 0, 0.25, 0.6409], ["Sn", "4a", 0, 0, 0], ["O", "8h", 0, 0.0193, 0.2363], ["O", "8i", 0.2337, 0.25, 0.0043]], "relaxed_in": "r²SCAN", "starting_structure": "a calculated one from the Alexandria database"}, "ground_state": {"method": "r²SCAN", "program": "dft", "energy_above_hull_meV_per_atom": 0, "magnetic_order": "none"}, "notes_on_the_results": {"notes": ["Every transition is moved up by 1.12 eV, which makes the least direct gap 3.94 eV, as in HSE06. That is also its band gap, to within 0.02 eV.", "The transition across r²SCAN's least direct gap, at Γ, is allowed: its Kane energy 2|p|²/m is 2.09 eV, as a mean over polarisations (6.3 along a, 0.00 along b and 0.00 along c). Another strong transition lies only 0.12 eV higher, and isn't counted.", "Some polarisation reaches 1 per μm at 3.95 eV, and at 4.21 eV all of them do, a spread of 0.26 eV. By axis, it is first reached at 3.95 eV along a, 4.07 eV along b and 4.21 eV along c.", "Up to 11 eV, the mean ε₂, smoothed, has a peak of 3.3 at 8.6 eV."]}, "run_times": {"this_property": ["HSE06 single point with band energies (14 atoms, 4×4×4 k-mesh, bands at 2 k-points): 22 s on 16 vCPUs (Intel Xeon 6975P-C).", "r²SCAN single point with independent-particle optics, 2 runs (14 atoms, 5×5×5 k-mesh): 13 s (1 k-point for the optics, 22 empty bands) and 2.2 min (38 empty bands) on 4 vCPUs (AMD EPYC).", "Together these used 15 vCPU-minutes."]}}